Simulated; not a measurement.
{"formula": "Mg5Bi", "space_group": "Pmmn", "property": "electric field gradients and quadrupole couplings", "method": {"name": "r²SCAN", "program": "dft", "known_error": "In our tests on 74 crystals, 83 quadrupole couplings of various elements lay typically 10% from the measured ones, and within 25% four times in five, though small ones can be far off."}, "notes": ["The gradients are for atoms at rest. Vzz is the tensor's principal value of largest size. A coupling is the size of eQVzz/h, for the isotope's tabulated quadrupole moment Q (Stone, IAEA, INDC(NDS)-0833, 2021, and for Bi arXiv:2503.19488). A site's number counts its element's sites in the structure's order. The gradients are calculated with harder PAW data than usual, which can change the gradients at elements other than Bi by about a tenth.", "Spin–orbit coupling is left out, which can move the gradients at and beside Bi. In our tests it moved some heavy elements' by next to nothing, and Bi's in Bi₂Se₃ by over half."], "caution": "Some of these results are doubtful; see the notes after them.", "structure": {"origin_choice": 2, "cell": {"a": 4.4, "b": 9.994, "c": 6.482}, "sites": [["Mg", "2a", 0.25, 0.25, 0.1268], ["Mg", "4e", 0.25, 0.5798, 0.1186], ["Mg", "4e", 0.25, 0.5815, 0.632], ["Bi", "2a", 0.25, 0.25, 0.6272]], "relaxed_in": "r²SCAN", "starting_structure": "a calculated one from the Alexandria database"}, "values": {"sites": {"Mg1": {"Vzz_1e21_V_per_m2": 0.79, "asymmetry": 0.51, "isotope": "25Mg", "quadrupole_coupling_size_MHz": 3.78, "highest_NQR_line_MHz": 1.08}, "Mg2": {"Vzz_1e21_V_per_m2": -0.51, "asymmetry": 0.08, "isotope": "25Mg", "quadrupole_coupling_size_MHz": 2.44, "highest_NQR_line_MHz": 0.73}, "Mg3": {"Vzz_1e21_V_per_m2": -0.51, "asymmetry": 0.94, "isotope": "25Mg", "quadrupole_coupling_size_MHz": 2.46, "highest_NQR_line_MHz": 0.657}, "Bi": {"Vzz_1e21_V_per_m2": 15.8, "asymmetry": 0.44, "Vzz_axis": "along b (towards a neighbouring Mg)", "isotope": "209Bi", "quadrupole_coupling_size_MHz": 161, "highest_NQR_line_MHz": 26.5}}}, "ground_state": {"method": "r²SCAN", "program": "dft", "energy_above_hull_meV_per_atom": 86, "magnetic_order": "none"}, "notes_on_the_results": {"notes": ["At Bi, a coarser mesh of k-points changes the gradient by 8%.", "By Löwdin's projections, Bi's p orbital along the axis of Vzz holds 1.50 electrons, and the two across it 1.55 each on average. These counts move charge from anions to cations, so they compare only between sites with like neighbours, and to about 0.03 electron. In our tests an imbalance of under 0.2 electron followed the gradient poorly.", "At Mg1, Mg2 and Mg3, a coarser mesh of k-points may change the gradient by up to a quarter, or by 0.04 × 10²¹ V/m² where it is small.", "Where the asymmetry is near 1, Vzz's sign and axis say little.", "The remaining notes are on the crystal's structure and ground state.", "The crystal's relaxation began in space group P2_1/m with 12 atoms in the primitive cell, and ended within 0.03 Å of the higher symmetry of space group Pmmn.", "Another structure of this formula, one from Alexandria in space group Cmmm, lies 10 meV per atom below the crystal."]}, "run_times": {"this_property": ["r²SCAN single point with electric field gradients, 2 runs (12 atoms, 800 eV cutoff): 16 s (336 k-points) and 63 s (660 k-points) on 16 vCPUs.", "r²SCAN single point (12 atoms, 336 k-points): 15 s on 16 vCPUs (AMD EPYC).", "Together these used 25 vCPU-minutes."]}}